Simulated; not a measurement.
{"series": "Selective deposition: a molecule's loss from a layer of SiMe₂(nBu)(NMe₂) [butyl(dimethylamino)dimethylsilane] on each surface, by heat", "what_changes": "the surface", "about": "These values are gathered from the members' own records, and the series may have further members that aren't given here. A pair of members is compared in the methods that have both. The methods disagree on it if two put it in opposite orders, each by more than any stated margin, and it's otherwise too close to tell if one is within that margin. Signs are counted likewise. A percentage is null where the mean size is within the margin. Agreement between methods doesn't show that they're right.", "quantities": [{"quantity": "the energy of the fastest reaction's top, from the reactants, in eV", "methods_and_checks": ["Each member is the first loss from one small, full layer, of a molecule from its better-held half (or of the nearest pairs, for a disulfide). A molecule's going back as it came is left out of the losses by heat. Which sorts were searched depends on what lies near those molecules, such as a proton of the face's, so a difference between members may be their packings' doing. A lower path, or another reaction altogether, may exist. Plane-wave PAW DFT on slabs in the DFT code. Learned potentials proposed the structures, r²SCAN+rVV10 converged them, and any other method is a single point on those. Energies have no zero-point terms. The fastest of the searched reactions is taken for each member, by transition-state theory at 250 °C and 10 Pa, so its sort can change along the series. No rate can exceed the gas's collisions with a site. A star marks what is bound to the surface, and an amorphous face is one small patch, whose sites may not be typical. A product can fall back until its by-product leaves, or until a further step uses it up, which is assumed to take a second. An H atom that splits off an arriving molecule on a metal is assumed not to return. This method's transition states missed our check against measurements: r²SCAN+rVV10 put 18 of 19, mostly of small molecules on silicon and metals, lower against the gas than experiments do, and was off by 0.38 eV on average (76% of their mean size, or 3.7 decades in a rate at 250 °C), and rev-vdW-DF2 by 0.30 eV (59%). A second check judged r²SCAN+rVV10's mean errors by pass marks that we fixed beforehand. Its measurements are mostly of small molecules, and its desorptions mostly of weakly bound ones, near 200 K. The 55 free-energy barriers to desorption from metals were 22% off, mostly too high, which passes, but is no better than guessing one value for all (rev-vdW-DF2 was 30% off, mostly too low, and misses). Without Au and Ag r²SCAN+rVV10's error is 32%, which would miss. The 31 on bare oxides and graphite were 18% off, which passes (rev-vdW-DF2 was 29% off, and misses). The 20 prefactors of desorption were 1.5 decades off, mostly too high, which only just passes, but is no better than guessing one value for all. The 16 free-energy barriers to a first reaction on metals were 26% off, mostly too low, which misses (rev-vdW-DF2 was 26% off, mostly too low, and misses). The 14 free-energy barriers to a layer's decomposition on metals were 51% off, mostly too high, which misses, and is no better than guessing one value for all (rev-vdW-DF2 was 50% off, and misses). The worst was four times too high, in a perfect layer that left its fragments no free site, and 3 more layers gave no value. The 10 chances that a precursor reacts at a collision were 4.2 decades off, too high in 8, which misses, and is no better than guessing one value for all (rev-vdW-DF2 was 4.0 decades off, too high in 8, and misses). About half of those references are our estimates from the dose that saturates a face, whereas the calculation is for its best site. The 12 chances that H₂ or CH₄ reacts at a collision with a metal were 1.6 decades off, too high in 12, which passes (rev-vdW-DF2 was 1.0 decades off, too high in 10, and passes). The 43 full layers' densities were 27% off, which misses. On metals the outcome was right for 42 of 43 molecules that react on heating, and 18 of 27 that leave whole, which misses. Another 5 of its slowest cases hadn't ended. No rate was checked for a precursor of Mo, Ru or Hf, on a native oxide, or for any precursor on a layer. These are calculated steps on ideal slabs, and no forecast of whether or where a film grows, even where the methods agree. A rule that we built on such steps called 22 of 50 published cases of selective deposition rightly (44%), where always saying “no selectivity” gets 25."], "members": [{"member": "amorphous Al₂O₃ with 7.2 OH per nm²", "note": "C₆H₁₅OSi* + H* → C₆H₁₆OSi. In r²SCAN+rVV10 its products lie 1.08 eV above that top, which can matter more to its rate. The layer is crowded, in that its weakest molecule gains 0.4 eV less than a lone one in r²SCAN+rVV10. Any one molecule's loss can relieve that, so a fast loss may only thin the layer.", "r²SCAN+rVV10": 0.44, "rev-vdW-DF2": 0.36, "optB88-vdW": 0.36, "HSE06-D3(BJ)": 0.47, "ωB97M-V": 0.53}, {"member": "amorphous HfO₂ with 6.7 OH per nm²", "note": "C₆H₁₅OSi* + H* → C₆H₁₆OSi. In r²SCAN+rVV10 its products lie 1.29 eV above that top, which can matter more to its rate. The layer is crowded, in that its weakest molecule gains 0.5 eV less than a lone one in r²SCAN+rVV10. Any one molecule's loss can relieve that, so a fast loss may only thin the layer.", "r²SCAN+rVV10": 0.45, "rev-vdW-DF2": 0.39, "optB88-vdW": 0.4, "HSE06-D3(BJ)": 0.47, "ωB97M-V": 0.52}, {"member": "amorphous SiO₂ with 4.1 OH per nm²", "note": "C₆H₁₅OSi* + H* → C₆H₁₆OSi. A stretch of its way has no located saddle, and a higher one may lie there. Its top has no imaginary vibration among the atoms that were moved, so it's very flat, or needs more of the face to move. One of its bonds parts where no saddle was located, so its saddle is that of another stage. In r²SCAN+rVV10 its products lie 0.93 eV above that top, which can matter more to its rate.", "r²SCAN+rVV10": 2.04, "rev-vdW-DF2": 1.84, "optB88-vdW": 1.91, "HSE06-D3(BJ)": 1.98, "ωB97M-V": 2.04}, {"member": "bare Cu(111)", "note": "C₈H₂₀NSi* → CH₂* + C₇H₁₈NSi*. Its top is the highest structure on the lowest way through all that DFT's search calculated, and may be no true saddle. Its top has no imaginary vibration among the atoms that were moved, so it's very flat, or needs more of the face to move. Its cell is the wider one. In C₈H₂₀NSi* → CH₂* + C₇H₁₈NSi* nothing was followed to the gas. Its products were reached by no joined path, and may still lie far above their lowest places. So the molecule may decompose nearly as fast as it crosses that top. Only the scission of one of each molecule's Si–C bonds was searched. Its other bonds may part far sooner.", "r²SCAN+rVV10": 1.42, "rev-vdW-DF2": 1.37, "optB88-vdW": 1.4}, {"member": "bare Mo(110)", "note": "C₈H₂₀NSi* → CH₂* + C₇H₁₈NSi*. Its top has no imaginary vibration among the atoms that were moved, so it's very flat, or needs more of the face to move. Its cell is the wider one. In C₈H₂₀NSi* → CH₂* + C₇H₁₈NSi* nothing was followed to the gas. Its products lie where the path ended, which may be far above their lowest places. So the molecule may decompose nearly as fast as it crosses that top. Only the scission of one of each molecule's Si–C bonds was searched. Its other bonds may part far sooner.", "r²SCAN+rVV10": 0.26, "rev-vdW-DF2": 0.26, "optB88-vdW": 0.36}, {"member": "bare Ru(0001)", "note": "C₈H₂₀NSi* → CH₂* + C₇H₁₈NSi*. Its cell is the wider one. In C₈H₂₀NSi* → CH₂* + C₇H₁₈NSi* nothing was followed to the gas. Its products lie where the path ended, which may be far above their lowest places. So the molecule may decompose nearly as fast as it crosses that top. Only the scission of one of each molecule's Si–C bonds was searched. Its other bonds may part far sooner.", "r²SCAN+rVV10": 0.27, "rev-vdW-DF2": 0.26, "optB88-vdW": 0.34}, {"member": "bare W(110)", "note": "C₈H₂₀NSi* → CH₂* + C₇H₁₈NSi*. Its cell is the wider one. In C₈H₂₀NSi* → CH₂* + C₇H₁₈NSi* nothing was followed to the gas. Its products lie where the path ended, which may be far above their lowest places. So the molecule may decompose nearly as fast as it crosses that top. Only the scission of one of each molecule's Si–C bonds was searched. Its other bonds may part far sooner.", "rev-vdW-DF2": 0.15, "optB88-vdW": 0.23}]}, {"quantity": "the fastest reaction's effective free-energy barrier G at 250 °C, in eV, such that its rate for a site is (kT/h) exp(−G/kT)", "methods_and_checks": ["Each member is the first loss from one small, full layer, of a molecule from its better-held half (or of the nearest pairs, for a disulfide). A molecule's going back as it came is left out of the losses by heat. Which sorts were searched depends on what lies near those molecules, such as a proton of the face's, so a difference between members may be their packings' doing. A lower path, or another reaction altogether, may exist. Plane-wave PAW DFT on slabs in the DFT code. Learned potentials proposed the structures, r²SCAN+rVV10 converged them, and any other method is a single point on those. Energies have no zero-point terms. The fastest of the searched reactions is taken for each member, by transition-state theory at 250 °C and 10 Pa, so its sort can change along the series. No rate can exceed the gas's collisions with a site. A star marks what is bound to the surface, and an amorphous face is one small patch, whose sites may not be typical. A product can fall back until its by-product leaves, or until a further step uses it up, which is assumed to take a second. An H atom that splits off an arriving molecule on a metal is assumed not to return. This method's transition states missed our check against measurements: r²SCAN+rVV10 put 18 of 19, mostly of small molecules on silicon and metals, lower against the gas than experiments do, and was off by 0.38 eV on average (76% of their mean size, or 3.7 decades in a rate at 250 °C), and rev-vdW-DF2 by 0.30 eV (59%). A second check judged r²SCAN+rVV10's mean errors by pass marks that we fixed beforehand. Its measurements are mostly of small molecules, and its desorptions mostly of weakly bound ones, near 200 K. The 55 free-energy barriers to desorption from metals were 22% off, mostly too high, which passes, but is no better than guessing one value for all (rev-vdW-DF2 was 30% off, mostly too low, and misses). Without Au and Ag r²SCAN+rVV10's error is 32%, which would miss. The 31 on bare oxides and graphite were 18% off, which passes (rev-vdW-DF2 was 29% off, and misses). The 20 prefactors of desorption were 1.5 decades off, mostly too high, which only just passes, but is no better than guessing one value for all. The 16 free-energy barriers to a first reaction on metals were 26% off, mostly too low, which misses (rev-vdW-DF2 was 26% off, mostly too low, and misses). The 14 free-energy barriers to a layer's decomposition on metals were 51% off, mostly too high, which misses, and is no better than guessing one value for all (rev-vdW-DF2 was 50% off, and misses). The worst was four times too high, in a perfect layer that left its fragments no free site, and 3 more layers gave no value. The 10 chances that a precursor reacts at a collision were 4.2 decades off, too high in 8, which misses, and is no better than guessing one value for all (rev-vdW-DF2 was 4.0 decades off, too high in 8, and misses). About half of those references are our estimates from the dose that saturates a face, whereas the calculation is for its best site. The 12 chances that H₂ or CH₄ reacts at a collision with a metal were 1.6 decades off, too high in 12, which passes (rev-vdW-DF2 was 1.0 decades off, too high in 10, and passes). The 43 full layers' densities were 27% off, which misses. On metals the outcome was right for 42 of 43 molecules that react on heating, and 18 of 27 that leave whole, which misses. Another 5 of its slowest cases hadn't ended. No rate was checked for a precursor of Mo, Ru or Hf, on a native oxide, or for any precursor on a layer. These are calculated steps on ideal slabs, and no forecast of whether or where a film grows, even where the methods agree. A rule that we built on such steps called 22 of 50 published cases of selective deposition rightly (44%), where always saying “no selectivity” gets 25."], "members": [{"member": "amorphous Al₂O₃ with 7.2 OH per nm²", "note": "C₆H₁₅OSi* + H* → C₆H₁₆OSi. In r²SCAN+rVV10 its products lie 1.08 eV above that top, which can matter more to its rate. In r²SCAN+rVV10 that rate is 10^6.0 s⁻¹. The layer is crowded, in that its weakest molecule gains 0.4 eV less than a lone one in r²SCAN+rVV10. Any one molecule's loss can relieve that, so a fast loss may only thin the layer.", "r²SCAN+rVV10": 0.73, "rev-vdW-DF2": 0.5, "optB88-vdW": 0.85, "HSE06-D3(BJ)": 0.87, "ωB97M-V": 0.87}, {"member": "amorphous HfO₂ with 6.7 OH per nm²", "note": "C₆H₁₅OSi* + H* → C₆H₁₆OSi. In r²SCAN+rVV10 its products lie 1.29 eV above that top, which can matter more to its rate. In r²SCAN+rVV10 that rate is 10^4.7 s⁻¹. The layer is crowded, in that its weakest molecule gains 0.5 eV less than a lone one in r²SCAN+rVV10. Any one molecule's loss can relieve that, so a fast loss may only thin the layer.", "r²SCAN+rVV10": 0.86, "rev-vdW-DF2": 0.51, "optB88-vdW": 0.87, "HSE06-D3(BJ)": 0.98, "ωB97M-V": 0.98}, {"member": "amorphous SiO₂ with 4.1 OH per nm²", "note": "C₆H₁₅OSi* + H* → C₆H₁₆OSi. A stretch of its way has no located saddle, and a higher one may lie there. Its top has no imaginary vibration among the atoms that were moved, so it's very flat, or needs more of the face to move. One of its bonds parts where no saddle was located, so its saddle is that of another stage. In r²SCAN+rVV10 its products lie 0.93 eV above that top, which can matter more to its rate. In r²SCAN+rVV10 that rate is 10^-7.8 s⁻¹.", "r²SCAN+rVV10": 2.16, "rev-vdW-DF2": 1.91, "optB88-vdW": 2.4, "HSE06-D3(BJ)": 2.2, "ωB97M-V": 2.29}, {"member": "bare Cu(111)", "note": "C₈H₂₀NSi* → CH₂* + C₇H₁₈NSi*. Its top is the highest structure on the lowest way through all that DFT's search calculated, and may be no true saddle. Its top has no imaginary vibration among the atoms that were moved, so it's very flat, or needs more of the face to move. No value is given, since a reaction is crossed far faster than any lasts, so that the rate would rest on what happens next. Its cell is the wider one. In C₈H₂₀NSi* → CH₂* + C₇H₁₈NSi* nothing was followed to the gas. Its products were reached by no joined path, and may still lie far above their lowest places. So the molecule may decompose nearly as fast as it crosses that top. Only the scission of one of each molecule's Si–C bonds was searched. Its other bonds may part far sooner."}, {"member": "bare Mo(110)", "note": "C₈H₂₀NSi* → CH₂* + C₇H₁₈NSi*. Its top has no imaginary vibration among the atoms that were moved, so it's very flat, or needs more of the face to move. No value is given, since a reaction is crossed far faster than any lasts, so that the rate would rest on what happens next. Its cell is the wider one. In C₈H₂₀NSi* → CH₂* + C₇H₁₈NSi* nothing was followed to the gas. Its products lie where the path ended, which may be far above their lowest places. So the molecule may decompose nearly as fast as it crosses that top. Only the scission of one of each molecule's Si–C bonds was searched. Its other bonds may part far sooner."}, {"member": "bare Ru(0001)", "note": "C₈H₂₀NSi* → CH₂* + C₇H₁₈NSi*. No value is given, since a reaction is crossed far faster than any lasts, so that the rate would rest on what happens next. Its cell is the wider one. In C₈H₂₀NSi* → CH₂* + C₇H₁₈NSi* nothing was followed to the gas. Its products lie where the path ended, which may be far above their lowest places. So the molecule may decompose nearly as fast as it crosses that top. Only the scission of one of each molecule's Si–C bonds was searched. Its other bonds may part far sooner."}, {"member": "bare W(110)", "note": "C₈H₂₀NSi* → CH₂* + C₇H₁₈NSi*. No value is given, since a reaction is crossed far faster than any lasts, so that the rate would rest on what happens next. Its cell is the wider one. In C₈H₂₀NSi* → CH₂* + C₇H₁₈NSi* nothing was followed to the gas. Its products lie where the path ended, which may be far above their lowest places. So the molecule may decompose nearly as fast as it crosses that top. Only the scission of one of each molecule's Si–C bonds was searched. Its other bonds may part far sooner."}], "agreement": {"margin": 0.05, "all methods": {"on_each_member's_sign": {"agree": 3, "disagree": 0}, "on_each_pair's_order": {"agree": 2, "disagree": 0, "too_close_to_tell": 1}}, "rev-vdW-DF2 against r²SCAN+rVV10": {"on_each_member's_sign": {"agree": 3, "disagree": 0}, "on_each_pair's_order": {"agree": 2, "disagree": 0, "too_close_to_tell": 1}, "mean_difference": -0.277, "mean_absolute_difference_as_percent_of_the_mean_size": 22.1, "mean_absolute_difference_in_changes_between_members_as_percent_of_their_mean_size": 8.4}, "optB88-vdW against r²SCAN+rVV10": {"on_each_member's_sign": {"agree": 3, "disagree": 0}, "on_each_pair's_order": {"agree": 2, "disagree": 0, "too_close_to_tell": 1}, "mean_difference": 0.123, "mean_absolute_difference_as_percent_of_the_mean_size": 9.9, "mean_absolute_difference_in_changes_between_members_as_percent_of_their_mean_size": 16.1}, "HSE06-D3(BJ) against r²SCAN+rVV10": {"on_each_member's_sign": {"agree": 3, "disagree": 0}, "on_each_pair's_order": {"agree": 3, "disagree": 0}, "mean_difference": 0.1, "mean_absolute_difference_as_percent_of_the_mean_size": 8.0, "mean_absolute_difference_in_changes_between_members_as_percent_of_their_mean_size": 7.0}, "ωB97M-V against r²SCAN+rVV10": {"on_each_member's_sign": {"agree": 3, "disagree": 0}, "on_each_pair's_order": {"agree": 3, "disagree": 0}, "mean_difference": 0.13, "mean_absolute_difference_as_percent_of_the_mean_size": 10.4, "mean_absolute_difference_in_changes_between_members_as_percent_of_their_mean_size": 1.4}}}]}